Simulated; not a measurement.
{"conductor": "Cu (fcc)", "boundary": "Σ9 (111)/(-1-15)[1-10] asymmetric tilt boundary", "disorientation_deg": 38.9, "guest": "O", "series": ["The resistance that guests add to the Σ9 (111)/(-1-15)[1-10] asymmetric tilt boundary of Cu (fcc)", "The resistance that O adds to conductors' grain boundaries"], "method": "Landauer transmission at zero bias between two semi-infinite perfect crystals, from plane-wave PAW DFT in our DFT code, in r²SCAN, PBEsol and LAK (the meta-GGA of Lebeda, Aschebrock and Kümmel), all on one structure. The junction's potential comes from a slab of 159 atoms, with about 15 Å or more of each crystal, k-points that span 38 Å or more, a Gaussian smearing of 0.1 eV and no search for lower electronic states. Each crystal's potential comes from a bulk run of its own. The plane waves fade out smoothly around 540 eV in r²SCAN, 510 eV in PBEsol and 570 eV in LAK. The conductance per area, G, is averaged over the electrons' energies at 300 K, with the atoms at rest, and is summed over 451 inequivalent k-points in r²SCAN, which the program refined. With G₁ and G₂ the perfect crystals' ballistic conductances, the specific resistance is 1/G − (1/G₁ + 1/G₂)/2, a formula that takes the arriving electrons' directions to be randomised. 1 fΩ m² is 10⁻¹⁵ Ω m². Those sizes and methods are of the cell with 3.01 guests per nm². The clean boundary has the same cutoffs, in its own repeat.", "structure_found_by": "The clean boundary is flat, ordered and at 0 K. 11,649 trials on interatomic potentials, ranked by the learned potential PET-MAD, proposed its forms. r²SCAN relaxed the best in a periodic bicrystal, whose boundaries are about 13 Å apart, and this is the lowest that ended soundly, or the simplest that ties with it. It was then set between two perfect crystals at r²SCAN's lattice, which were held at the offset of that bicrystal's grains, and r²SCAN relaxed the 25 Å between them again, in a slab with about 7 Å or more of each. At 1.0 guests per nm², a learned potential proposed the guest's sites, r²SCAN relaxed 7 of them, and the lowest sound one was taken. Each denser cell starts from that site in a smaller repeat, with no new search, so it needn't be the lowest form at its coverage, and whether it would form wasn't calculated. Every cell was relaxed as a bicrystal with guests at one of its two boundaries, whose grains could part and slide, and then between perfect crystals as the clean one was. The guests are an ordered array, and not a random one. The dilute guest had no moment over 0.1 μB, so no cell has spin.", "tests": "On 15 ordered grain boundaries in 11 conductors, 25 Å of each crystal in the slab changed the resistance by at most 0.5%. Relaxing a region about 10 Å thicker around each of those boundaries changed its resistance by at most 2%. As a second code, SIESTA with TBtrans repeated 200 of our smaller ordered boundaries in PBEsol, on the same structures and by the same formula. Of those, 95 had a guest, and 183 were drawn at random. It gave no result on 2 more. Our DFT code's whole resistance differed from SIESTA's by a median 1.3%, and by at most 20%. In seven null tests, in which the guest was the host's own atom in a shaken supercell, the resistance came within 1.5% of the clean boundary's, and our margin for a real change is twice that. Without the refined run, what the guests add in the main method moved by a median 0.2% of the clean boundary's resistance, and by at most 3%, in 51 cells of 19 cases. A null test at copper's coherent twin was then 3.6% off, so without that run the margin is 7% at a boundary that reflects under a tenth.", "lab_check": "We found no usable measurement of what a known amount of an impurity adds to a boundary's resistance. On elemental metals' clean boundaries this method missed its lab check, as in earlier studies, since real polycrystals resisted up to several times as much.", "doubts": ["Some of these results are doubtful; see the notes after them."], "the_dilute_site": {"about": "In r²SCAN, PBEsol and RPBE, on r²SCAN's structures, scaled to each method's lattice, at a fixed length and at 0 K. A negative energy favours the boundary over the guest's lowest site in the bulk. In 20 tests, twice the area moved such an energy by about 0.04 eV on average (3 to 6% of the mean size), and by 0.2 eV at most. The lab check above isn't of these energies.", "sort": "an added atom", "distance_from_the_boundary's_plane_A": 0.39, "segregation_energy_eV": {"r²SCAN": -0.83, "PBEsol": -0.85, "RPBE": -0.72}}, "by_coverage": [{"guests_per_nm2": 1.0, "no_result": "In the relaxation a grain distorted to its middle."}, {"guests_per_nm2": 3.01, "guests'_spacing_along_their_rows_and_between_those_A": [2.5, 13.1], "doubts": ["Some of these results are doubtful; see the notes after them."], "results": {"r²SCAN": {"specific_resistance_fOhm_m2": 0.505, "conductance_per_fOhm_m2": 0.7161, "perfect_crystal's_ballistic_conductance_per_fOhm_m2": {"lower grain": 1.12, "upper grain": 1.13}, "percent_of_channels_reflected": {"lower grain": 35.8, "upper grain": 36.6}, "percent_that_must_reflect_for_want_of_a_channel_at_the_same_wavevector_of_this_cell": {"lower grain": 4.0, "upper grain": 6.0}, "program's_estimate_of_the_k_sum's_error_in_the_conductance_percent": 0.4}, "PBEsol": {"specific_resistance_fOhm_m2": 0.501, "conductance_per_fOhm_m2": 0.7189, "perfect_crystal's_ballistic_conductance_per_fOhm_m2": {"lower grain": 1.11, "upper grain": 1.13}, "percent_of_channels_reflected": {"lower grain": 35.5, "upper grain": 36.5}, "percent_that_must_reflect_for_want_of_a_channel_at_the_same_wavevector_of_this_cell": {"lower grain": 4.0, "upper grain": 6.0}, "program's_estimate_of_the_k_sum's_error_in_the_conductance_percent": 0.4}, "LAK": {"specific_resistance_fOhm_m2": 0.513, "conductance_per_fOhm_m2": 0.7118, "perfect_crystal's_ballistic_conductance_per_fOhm_m2": {"lower grain": 1.11, "upper grain": 1.13}, "percent_of_channels_reflected": {"lower grain": 36.1, "upper grain": 36.9}, "percent_that_must_reflect_for_want_of_a_channel_at_the_same_wavevector_of_this_cell": {"lower grain": 4.0, "upper grain": 6.0}, "program's_estimate_of_the_k_sum's_error_in_the_conductance_percent": 0.3}}, "clean_boundary's_specific_resistance_fOhm_m2": {"r²SCAN": 0.143, "PBEsol": 0.144, "LAK": 0.146}, "added_resistance_fOhm_m2": {"r²SCAN": 0.363, "PBEsol": 0.357, "LAK": 0.367}, "added_as_percent_of_the_clean": {"r²SCAN": 254, "PBEsol": 248, "LAK": 252}, "agreement": "All 3 methods with a value have it raise the resistance, by 248% to 254%.", "in_r²SCAN": {"guest's_neighbours_within_1.25_times_its_shortest_bonds_A": {"Cu": [1.93, 2.04, 2.04, 2.04, 2.04]}, "widening_over_the_clean_boundary_A": 0.27, "grains'_slide_from_the_start_A": 0.29, "largest_change_in_a_distance_under_3.5_A_from_the_start_A": 0.56, "guest's_Bader_charge_e": -1.09}, "notes_on_the_results": {"doubts": ["In r²SCAN and PBEsol and LAK this cell or the clean one lacks the second, refined self-consistent run, so their difference is less sure."]}}], "the_boundary": {"about": "In r²SCAN, for the clean boundary in the periodic bicrystal. A bond joins atoms within 3.05 Å. An atom is disturbed if its neighbours lie, as a root mean square, over a tenth of the shortest bond from their places in either grain. The grains are distorted even in their middles, so the bicrystal's two boundaries interact. ", "lattice_constants_A": [3.576, 3.576, 3.576], "energy_J_m2": 0.731, "excess_volume_A3_per_A2": 0.14, "repeat's_area_A2": 33.2, "the_boundary's_plane_is": "no mirror or glide plane", "disturbed_atoms_per_nm2": 48.2, "net_bonds_missing_per_nm2": 6.0, "shortest_distances_A": {"bicrystal": {"Cu–Cu": 2.4}, "bulk": {"Cu–Cu": 2.53}}}, "structure_at_3.01_guests_per_nm2": {"guest's_place_among_the_atoms_between_counted_from_0": 38, "repeat_in_the_plane_A": [[2.5284, 0.0, 0.0], [0.0, 13.1378, 0.0]], "lower_crystal": {"fills_the_heights_below_A": -0.329, "vectors_A": [[-2.5284, 0.0, 0.0], [1.2642, -2.1896, 0.0], [1.2642, -0.7299, 2.0644]], "atoms_A": [["Cu", 1.9, 4.719, 4.832]]}, "atoms_between_A": [["Cu", 1.9, 6.178, 0.701], ["Cu", 0.636, 3.989, 0.701], ["Cu", 1.9, 1.801, 0.697], ["Cu", 0.636, 12.747, 0.699], ["Cu", 1.9, 10.557, 0.701], ["Cu", 0.636, 8.368, 0.702], ["Cu", 0.636, 5.454, 2.767], ["Cu", 1.9, 3.267, 2.766], ["Cu", 0.636, 1.078, 2.756], ["Cu", 1.9, 12.022, 2.762], ["Cu", 0.636, 9.832, 2.768], ["Cu", 1.9, 7.642, 2.767], ["Cu", 1.9, 4.728, 4.835], ["Cu", 0.636, 2.541, 4.83], ["Cu", 1.9, 0.354, 4.809], ["Cu", 0.636, 11.292, 4.828], ["Cu", 1.9, 9.102, 4.836], ["Cu", 0.636, 6.917, 4.83], ["Cu", 0.636, 12.771, 6.854], ["Cu", 0.636, 8.373, 6.913], ["Cu", 1.9, 10.552, 6.897], ["Cu", 1.9, 6.198, 6.889], ["Cu", 1.9, 1.814, 6.891], ["Cu", 0.636, 3.998, 6.901], ["Cu", 1.9, 12.038, 8.866], ["Cu", 0.636, 5.489, 8.924], ["Cu", 0.636, 9.801, 8.995], ["Cu", 0.636, 1.095, 8.961], ["Cu", 1.9, 7.668, 8.999], ["Cu", 1.9, 3.27, 8.982], ["Cu", 0.636, 11.317, 10.862], ["Cu", 1.9, 4.788, 10.938], ["Cu", 1.9, 0.299, 10.984], ["Cu", 0.636, 7.01, 11.049], ["Cu", 0.636, 2.548, 11.051], ["Cu", 1.9, 9.221, 11.299], ["Cu", 1.9, 11.582, 12.893], ["Cu", 0.636, 5.43, 12.946], ["O", 0.636, 2.373, 12.974], ["Cu", 1.9, 7.614, 13.182], ["Cu", 1.9, 0.851, 13.453], ["Cu", 0.636, 9.707, 13.929], ["Cu", 1.9, 3.504, 14.101], ["Cu", 0.636, 12.353, 14.857], ["Cu", 1.9, 5.835, 14.993], ["Cu", 1.9, 8.213, 15.558], ["Cu", 0.636, 1.649, 15.585], ["Cu", 1.9, 10.607, 16.101], ["Cu", 0.636, 4.067, 16.227], ["Cu", 1.9, 13.064, 16.904], ["Cu", 0.636, 6.54, 16.996], ["Cu", 0.636, 8.967, 17.605], ["Cu", 1.9, 2.375, 17.616], ["Cu", 0.636, 11.364, 18.234], ["Cu", 1.9, 4.806, 18.301], ["Cu", 1.9, 7.264, 19.017], ["Cu", 0.636, 0.662, 18.971], ["Cu", 1.9, 9.691, 19.669], ["Cu", 0.636, 3.105, 19.673], ["Cu", 1.9, 12.103, 20.332], ["Cu", 0.636, 5.544, 20.361], ["Cu", 1.9, 1.401, 21.035], ["Cu", 0.636, 7.989, 21.059], ["Cu", 1.9, 3.84, 21.73], ["Cu", 0.636, 10.416, 21.733], ["Cu", 1.9, 6.279, 22.423], ["Cu", 0.636, 12.844, 22.408], ["Cu", 1.9, 8.715, 23.113], ["Cu", 0.636, 2.138, 23.101], ["Cu", 1.9, 11.149, 23.792], ["Cu", 0.636, 4.575, 23.79], ["Cu", 1.9, 0.441, 24.479], ["Cu", 0.636, 7.01, 24.484]], "upper_crystal": {"fills_the_heights_above_A": 24.823, "vectors_A": [[2.5284, 0.0, 0.0], [1.2642, 6.5689, 0.0], [0.0, 2.4329, 0.6881]], "atoms_A": [["Cu", 1.9, 4.822, 18.286]]}}, "notes_on_the_results": {"doubts": ["A lower candidate was set aside, since its grains had distorted to their middles or its relaxation hadn't ended."]}, "run_times": ["r²SCAN relaxation between two leads, in our DFT code (110 atoms): 19 s on one H200.", "r²SCAN relaxation of a bicrystal and its third vector, in our DFT code, 2 runs (216 to 217 atoms): 16 to 35 s each on one H100.", "r²SCAN relaxation of a bicrystal and its third vector, in our DFT code, 2 runs (72 to 73 atoms): 117 to 312 s each on 16 vCPUs (Intel Xeon).", "r²SCAN relaxation between two leads, in our DFT code (111 atoms): 386 s on 32 vCPUs (AMD EPYC 9755).", "r²SCAN transmission in our DFT code, 2 runs (158 to 159 atoms): 2,749 to 4,406 s each on 32 vCPUs (AMD EPYC 9755, Intel Xeon).", "PBEsol transmission in our DFT code, 2 runs (158 to 159 atoms): 1,559 to 6,453 s each on 32 vCPUs (Intel Xeon).", "LAK transmission in our DFT code (159 atoms): 2,714 s on 32 vCPUs (Intel Xeon).", "LAK transmission in our DFT code (158 atoms): 155 s on one H100."]}